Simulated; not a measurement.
{"molecule": "SeMe(OtBu)", "what": "The cross section and rate for the ionisation of (tert-butoxo)(methyl)selenium by electrons, with its polarisability, in the gas", "formula": "C5H12OSe", "ligands": {"Me": "methyl", "OtBu": "tert-butoxo"}, "about": "Each species is calculated as one molecule in vacuum, in its lowest form found. Molecules are chosen to fill series, and some have never been made.", "series": ["The ions of MMe(OtBu), in the gas", "The ions of Se(OtBu)X, in the gas", "The ions of SeMeX, in the gas"], "method": {"structure": "The lowest form found of the neutral, a singlet, from starts that the learned potential OrbMol-v2 proposed. It was relaxed in ωB97X-D3(BJ), in PySCF.", "cross_section": "The binary-encounter-Bethe (BEB) model of Kim and Rudd (Phys. Rev. A 50, 3954), a formula with no fitted constant, on the binding and kinetic energies of Hartree–Fock orbitals from PySCF 2.15.1. Those are in def2-TZVP. The level with the largest share (95%) of the orbital that ωB97X-D3(BJ)'s ion lacks is moved to ωB97M-V's vertical ionisation energy, as is any that lies above that, and the others keep Hartree–Fock's energies, which are often too deep. The rates depend strongly on those levels, so they're rougher than the peak. It's the total over all the ions that a collision gives, but leaves out excitation followed by autoionisation. Orbitals of like energies are listed together. Atoms beyond Ne have that basis uncontracted, and SBKJC core potentials, after Huo and Kim (Chem. Phys. Lett. 319, 576). Ionisation from those cores is left out.", "on_G₀W₀'s_levels": "The same sum, on ωB97X-D3(BJ)'s orbitals in that basis, with their binding energies from PySCF's G₀W₀ (density-fitted, by analytic continuation), and with no level moved. Each estimates a band of the photoelectron spectrum, without spin–orbit coupling, though beyond about 20 eV a real band often breaks up into satellites. Levels that DFT puts deeper than 40 eV only keep DFT's energies, and are marked so. A level's make-up is Löwdin's, in the free atoms' orbitals.", "dipole_and_polarisability": "ωB97M-V without its VV10 term, in PySCF, with all electrons in x2c-TZVPPall and diffuse functions. The polarisability is the electronic part alone, from the dipole in small static fields."}, "checks_against_measurements": ["On 13 measured peak cross sections of main-group molecules (etchants, CO2 and halides of Si, Ga, Ge and Sn), BEB on Hartree–Fock's levels is off by a mean of 1.54 Å² (20.6%), and it misses the limits that were set beforehand (20% in values, 50% in their differences, and 85% of those with the right sign). Its mean signed error is -9.8%, and its largest is 3.71 Å². Its differences between related molecules are 38% off, and 10 of the 11 that are clearly not zero have the right sign. On those 13, BEB on G₀W₀'s levels is off by 22.7%, and misses the limits too. On 7 more (alcohols, oxides of nitrogen and C2H2), which are too few to judge, the two are off by 12.5% and 20.6%, or 16.1% and 19.5% with a rough value for SiMe4.", "The rates, and the cross sections away from the peak, aren't checked.", "On 240 measured photoelectron bands up to 20 eV, of 50 small closed-shell molecules with no metal (matched in order), G₀W₀ is off by a mean of 0.24 eV (1.6%) and at most 1.0 eV, which passes the limit of 3% that was set beforehand. On 58 measured first bands of closed shells, many with heavy atoms, G₀W₀ is off by a mean of 0.15 eV (1.3%) and at most 0.5 eV, which passes the limit of 3% that was set beforehand. Radicals' aren't checked.", "On 16 measured polarisabilities (of hydrides, halides, three metallocenes and OsO4), ωB97M-V is off by a mean of 0.31 Å³ (3.6%), which passes the limit of 6% that was set beforehand, as do its trends. It had no case like this one, so this counts as unchecked."], "vertical_ionisation_energy_eV": {"ωB97M-V": 8.21, "PBE0-D3(BJ)": 8.09, "r²SCAN-D4": 8.02, "B2GP-PLYP-D3(BJ)": 8.16, "CCSD(T)": 8.27}, "Hartree–Fock_orbitals_[binding_eV,kinetic_eV,electrons]": [[8.7, 21.9, 2, "moved to the ionisation energy"], [11.1, 41.8, 2], [12.1, 42.8, 2], [12.8, 32.2, 2], [13.8, 36.2, 4], [14.0, 30.6, 2], [14.2, 35.7, 2], [14.9, 29.8, 2], [15.3, 30.4, 2], [15.9, 26.1, 4], [16.8, 29.3, 2], [17.0, 33.1, 2], [17.3, 31.3, 2], [20.1, 39.1, 2], [22.9, 29.3, 2], [25.5, 34.8, 4], [27.1, 30.2, 2], [29.1, 37.3, 2], [36.6, 65.0, 2], [305.8, 435.9, 10], [559.5, 794.5, 2]], "BEB_cross_section_Å²": {"10 eV": 0.485, "12 eV": 1.07, "15 eV": 2.54, "20 eV": 6.5, "30 eV": 12.5, "50 eV": 17.6, "70 eV": 18.7, "100 eV": 18.2, "200 eV": 14.4, "500 eV": 8.45, "1000 eV": 5.11}, "its_peak": {"eV": 74, "Å²": 18.7}, "BEB_rate_coefficient_for_Maxwellian_electrons_m³_per_s": {"kT = 2 eV": {"value": 6.2e-16, "with_the_methods'_highest_and_lowest_ionisation_energies": [6e-16, 6.9e-16]}, "kT = 3 eV": {"value": 4.2e-15, "with_the_methods'_highest_and_lowest_ionisation_energies": [4.1e-15, 4.4e-15]}, "kT = 5 eV": {"value": 2.5e-14, "with_the_methods'_highest_and_lowest_ionisation_energies": [2.5e-14, 2.6e-14]}, "kT = 10 eV": {"value": 1.3e-13, "with_the_methods'_highest_and_lowest_ionisation_energies": [1.3e-13, 1.3e-13]}}, "on_G₀W₀'s_levels": {"G₀W₀_levels_[binding_eV,kinetic_eV,electrons,make-up]": [[8.3, 24.0, 2, "84% Se 4p"], [9.9, 51.9, 2, "53% O 2p, 24% C 2p"], [11.1, 43.5, 2, "43% C 2p, 27% O 2p"], [12.0, 31.8, 2, "60% C 2p"], [12.8, 36.9, 4, "42% C 2p, 27% H 1s"], [13.2, 29.7, 2, "55% C 2p, 40% H 1s"], [13.3, 35.7, 2, "47% C 2p, 28% H 1s"], [14.1, 29.7, 4, "54% C 2p, 30% H 1s"], [14.8, 26.5, 4, "60% C 2p, 33% H 1s"], [15.5, 30.0, 4, "58% C 2p, 21% H 1s"], [16.0, 31.7, 2, "52% C 2p"], [18.0, 40.2, 2, "29% C 2p, 21% H 1s"], [20.5, 31.3, 2, "30% Se 4s, 21% C 2s"], [22.5, 35.6, 4, "47% C 2s, 32% H 1s"], [23.7, 32.6, 2, "39% C 2s, 24% H 1s"], [25.2, 36.0, 2, "51% C 2s"], [30.7, 63.6, 2, "60% O 2s"], [279.8, 435.5, 10, "99% C 1s", "DFT's"], [523.1, 793.9, 2, "100% O 1s", "DFT's"]], "BEB_cross_section_Å²": {"10 eV": 0.424, "12 eV": 1.17, "15 eV": 3.2, "20 eV": 7.93, "30 eV": 14.7, "50 eV": 20.1, "70 eV": 21.1, "100 eV": 20.4, "200 eV": 16.0, "500 eV": 9.3, "1000 eV": 5.61}, "its_peak": {"eV": 72, "Å²": 21.1}, "BEB_rate_coefficient_for_Maxwellian_electrons_m³_per_s": {"kT = 2 eV": 6.9e-16, "kT = 3 eV": 4.9e-15, "kT = 5 eV": 3e-14, "kT = 10 eV": 1.5e-13}, "agreement": "Its first level, at 8.32 eV, is 1% above ωB97M-V's vertical ionisation energy. Its peak is 13% above that on Hartree–Fock's levels, and its rate at kT = 3 eV is 17% above theirs."}, "in_ωB97M-V": {"dipole_moment_D": 1.58, "mean_polarisability_Å³": 14.4}, "atoms_in_ωB97X-D3(BJ)_Å": "Se 0.000 0.000 0.000; C -0.762 1.049 1.427; H -0.832 2.096 1.105; H -0.063 0.976 2.274; H -1.747 0.670 1.727; C -2.838 0.541 -2.847; C -2.170 -0.275 -1.742; C -3.140 -0.512 -0.584; C -1.638 -1.598 -2.293; O -1.064 0.568 -1.326; H -3.700 -0.003 -3.263; H -3.189 1.506 -2.450; H -2.122 0.741 -3.659; H -3.499 0.447 -0.181; H -4.010 -1.091 -0.930; H -2.654 -1.080 0.224; H -1.134 -2.177 -1.504; H -0.919 -1.409 -3.105; H -2.462 -2.211 -2.691", "run_times": ["ωB97X-D3(BJ) relaxations of a neutral species, with its vibrations, and its single points in four functionals and with spin–orbit coupling, and its ions at that structure, its Hartree–Fock orbitals and its dipole in small fields, in PySCF (19 atoms): 602 s on 8 vCPUs (AMD EPYC).", "ωB97X-D3(BJ) single points of a neutral and its cation, with the neutral's Hartree–Fock orbitals and G0W0 levels, in PySCF (19 atoms): 106 s on 8 vCPUs (Intel Xeon)."]}